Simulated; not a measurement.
{"formula": "Ca2YRuO6", "space_group": "P2_1/c", "property": "band gap", "method": {"name": "HSE06, without phonons or spin–orbit coupling", "program": "dft", "known_error": "In our one test on a magnet of a 4d or 5d metal HSE06's gap was about 2 eV wider than the measured one, and in 44 magnetic insulators of 3d metals it missed by 0.7 eV on average."}, "notes": ["Whether the gap is direct is judged in the zone of the magnetic cell, which is twice as large as the crystal's primitive cell and folds its bands.", "The remaining notes are on the crystal's structure and ground state.", "r²SCAN can choose the wrong magnetic order, or give one to a crystal that really has none."], "caution": "The crystal's structure or ground state is in some doubt; see the notes after the results.", "structure": {"cell": {"a": 5.54, "b": 5.765, "c": 9.664, "beta": 124.46}, "sites": [["Ca", "4e", 0.2653, 0.0569, 0.7486], ["Y", "2a", 0, 0, 0], ["Ru", "2d", 0.5, 0, 0.5], ["O", "4e", 0.159, 0.0442, 0.2686], ["O", "4e", 0.269, 0.6851, 0.0539], ["O", "4e", 0.3838, 0.2178, 0.0624]], "relaxed_in": "r²SCAN", "starting_structure": "a calculated one from the Alexandria database"}, "values": {"band_gap_eV": 2.46, "gap_type": "direct", "least_direct_gap_eV": 2.46}, "ground_state": {"method": "r²SCAN", "program": "dft", "energy_above_hull_meV_per_atom": 8, "band_gap_eV": 1.17, "magnetic_order": "antiferromagnetic"}, "notes_on_the_results": {"notes": ["The remaining notes are on the crystal's structure and ground state.", "The ground state leaves out spin–orbit coupling, which is strong on Ru, and can change or remove the moments, and with them the order and any gap."]}, "run_times": {"this_property": ["HSE06 single point with band energies (40 atoms, 16 k-points, bands at 1 k-point, spin-polarised): 61 s on 32 vCPUs (AMD EPYC)."]}}